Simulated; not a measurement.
{"formula": "HgCdSeS", "space_group": "R3m", "property": "point defect", "of": {"defect": "Li on Cd's site"}, "method": {"name": "HSE06 supercell at one k-point, with the atoms held where r²SCAN+rVV10 left them after a search in PBEsol, and corrected for its size", "program": "VASP 6.6.1, with our DFT code for the band gap and the permittivities, and pydefect 0.10.1 for the correction"}, "notes": ["Only the nearest neighbours are listed, so longer bonds may be left out.", "A shallow level's depth isn't the hybrid's own, since the model takes its mass and permittivity from the study in r²SCAN.", "The remaining notes are on the crystal's structure and ground state.", "The ground state's two gaps alone don't show whether spin–orbit coupling has inverted the bands."], "caution": "Some of these results are doubtful; see the notes after them.", "values": {"host_band_gap_eV": 0.69, "stable_charges": [0, -1], "transition_levels": [{"charges": "0/-1", "above_valence_band_eV": 0.03, "below_conduction_band_eV": 0.66, "kind": "shallow acceptor"}]}, "structure": {"cell": {"a": 4.239, "c": 20.782}, "sites": [["Hg", "3a", 0, 0, 0], ["Cd", "3a", 0, 0, 0.4917], ["Se", "3a", 0, 0, 0.6192], ["S", "3a", 0, 0, 0.1227]], "relaxed_in": "r²SCAN+rVV10", "starting_structure": "a calculated one from the Alexandria database"}, "ground_state": {"method": "r²SCAN+rVV10", "program": "our DFT code", "energy_above_hull_meV_per_atom": 37, "magnetic_order": "none"}, "notes_on_the_results": {"notes": ["Charges from +1 to −1 were calculated, in a supercell of 48 atoms whose images lie 11.2 Å apart. There, at one mean-value k-point, away from Γ, VASP relaxed ten defect structures with PBEsol, and then, with r²SCAN+rVV10, the best at each charge that the defect held. A relaxation stops, often at its first step in the second functional, once it is predicted to gain under 4 meV more in the first or 8 meV in the second, and that gain is counted. One that runs out of steps may have up to 50 meV left. The size correction (after Kumagai and Oba) uses a static permittivity of 13.1 to 15.6 by axis, from our DFT code's perturbation theory with r²SCAN. That functional gives this crystal a direct gap of only 0.21 eV, so the permittivity is a rough one, from a coarse k-mesh that avoids the points of high symmetry.", "VASP then ran HSE06 on two of the defect's structures and on the perfect cell, with the atoms held. Those are the states that were stable in r²SCAN or might become so, and the hybrid hasn't tested any other charge. The valence-band top is the perfect cell's highest level, moved by r²SCAN's step from its k-point to the true top, and the gap of 0.7 eV is HSE06's by our DFT code. These values leave out spin–orbit coupling, which narrows the ground state's gap by 0.08 eV.", "As the Fermi level rises through the gap, the defect's charge goes from 0 to −1. (0/−1) is shallow: no deeper state of its hole was found, and a hydrogen-like model with a calculated band mass of 0.51 free-electron masses binds it by roughly 0.032 eV. No positive state was found to be stable in the gap.", "Counting from the valence-band top, the study from r²SCAN+rVV10's energies, in the same gap, has (0/−1) shallow, about 0.032 eV from the valence-band top by a hydrogen-like model.", "At a charge of −1, it has 3 S at 2.45 to 2.50 Å and 1 Se at 2.58 Å, where Cd had 3 S at 2.56 Å and 1 Se at 2.65 Å.", "In HSE06 some of the charge is in a band at a charge of 0, so that state is left out.", "These further numbers aren't settled. A state at a charge of 0 isn't counted, since some of the charge is in a band. If it is counted, then by HSE06's own states, at 0 and −1, (0/−1) lies 0.03 eV above the valence-band top. The energy of so spread a hole depends on the cell. At its one k-point, the perfect crystal's highest filled level lies 0.19 eV below the valence-band top, and the hole gains up to 0.10 eV by exchange with itself.", "The remaining notes are on the crystal's structure and ground state.", "In r²SCAN+rVV10, a gap as narrow as this crystal's is often half the real one, or less."], "on_the_method": {"known_error": "Only two deep acceptors' levels were checked, which were 0.06 and 0.13 eV deeper than measured."}}, "run_times": {"this_property": ["Our DFT code, r²SCAN single point, 2 runs (4 atoms): 6 s (108 k-points) and 12 s (392 k-points) on 4 vCPUs (AMD EPYC).", "Our DFT code, r²SCAN single point with band energies, 4 runs (4 atoms, 242 k-points): from 7 s (bands at 12 k-points) to 20 s (bands at 150 k-points) on 4 vCPUs (AMD EPYC), summing to 45 s.", "Our DFT code, HSE06 single point with band energies, 2 runs (4 atoms, 196 k-points): 29 s (bands at 1 k-point) and 58 s (bands at 3 k-points) on 16 vCPUs (AMD EPYC).", "Our DFT code, r²SCAN single point with band energies (4 atoms, 196 k-points, bands at 4 k-points): 8 s on 4 vCPUs (Intel Xeon Platinum 8488C).", "Our DFT code, r²SCAN DFPT permittivity and Born charges with their ground state (4 atoms, 108 k-points): 4.6 min on 4 vCPUs (Intel Xeon Platinum 8259CL).", "Our DFT code, r²SCAN DFPT Γ-point phonons with their ground state (4 atoms, 108 k-points): 3.9 min on 4 vCPUs (Intel Xeon 6975P-C).", "pydefect, finite-size charge corrections, 10 runs: 2 to 3 s each on 4 vCPUs (AMD EPYC), summing to 25 s.", "Its runs, timed or not, include those on the perfect crystal, and the semilocal search for the defect's structures."]}}